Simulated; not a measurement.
{"formula": "K4VS4", "space_group": "P4_2/nmc", "property": "band gap", "method": {"name": "HSE06, without phonons or spin–orbit coupling", "program": "dft", "known_error": "In our tests on 44 magnetic insulators of 3d metals, HSE06 missed the measured gap, mostly an edge of absorption, by 0.7 eV on average, and was usually too wide."}, "notes": ["HSE06 can open a false gap in a magnetic chalcogenide, pnictide or intermetallic compound of V, Cr, Fe, Co or Ni that is really a metal, or make a real gap far too wide: in one of our tests three times the measured one.", "The remaining notes are on the crystal's structure and ground state.", "r²SCAN+rVV10 can choose the wrong magnetic order, or give one to a crystal that really has none."], "caution": "The crystal's structure or ground state is in some doubt; see the notes after the results.", "structure": {"origin_choice": 2, "cell": {"a": 8.761, "c": 6.693}, "sites": [["K", "8g", 0.25, 0.0268, 0.598], ["V", "2a", 0.75, 0.25, 0.75], ["S", "8g", 0.25, 0.5374, 0.0687]], "relaxed_in": "r²SCAN+rVV10", "starting_structure": "a guess, made by putting other elements into another crystal's structure, and relaxing or resizing it with learned potentials"}, "values": {"band_gap_eV": 2.03, "gap_type": "direct", "valence_top_at": "Γ", "conduction_bottom_at": "Γ", "least_direct_gap_eV": 2.03}, "ground_state": {"method": "r²SCAN+rVV10", "program": "dft", "energy_above_hull_meV_per_atom": 0, "band_gap_eV": 0.4, "magnetic_order": "ferromagnetic", "kind_of_order_is_decided_in_this_method": false}, "notes_on_the_results": {"notes": ["Both edges belong to the majority spin.", "The valence bands are as high at A, to within 0.01 eV.", "The remaining notes are on the crystal's structure and ground state.", "The magnetic order is undecided, since the lowest states are too close to rank with confidence."]}, "run_times": {"this_property": ["HSE06 single point with band energies (18 atoms, 3×3×3 k-mesh, bands at 5 k-points, spin-polarised): 64 s on 16 vCPUs (Intel Xeon)."]}}